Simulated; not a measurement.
{"formula": "MnCr2TiO6", "space_group": "R3", "property": "effective masses", "method": {"name": "r²SCAN+U without spin–orbit coupling or phonons, as the bare bands' conductivity masses, averaged over each edge's carriers at 300 K", "program": "The DFT code and BoltzTraP2 26.3.1"}, "notes": ["A carrier's mass is the harmonic mean over directions.", "The distance to the next band is the least at one k-point, among the states within 0.1 eV of the edge.", "A density-of-states mass is that of one band with both spins which would hold as many carriers.", "The moments are held in their order, which a real crystal may have lost at 300 K. Another order, even of nearly the same energy, can halve or double a heavy mass.", "These masses can depend strongly on the U, and with the same U two codes differed by a quarter in one of our tests. Real carriers in such a crystal may hop as small polarons, which are left out.", "Coordinates of k are in the reciprocal axes of the conventional cell.", "The remaining notes are on the crystal's structure and ground state.", "In our tests on oxides, the gap in r²SCAN with a U missed measured ones by 0.5 eV on average, and was about as often too wide as too narrow.", "r²SCAN+U can choose the wrong magnetic order, or give one to a crystal that really has none."], "caution": "Some of these results are doubtful; see the notes after them.", "values": {"electron_mass_mₑ": 5.7, "electron_masses_by_direction_mₑ": {"in the ab plane": 6.8, "along c": 4.2}, "electron_density_of_states_mass_mₑ": 12, "effective_density_of_conduction_states_at_300_K_per_cm3": 1e+21, "conduction_bottom_at": "near k = (0.04, 0.27, 1.1)", "distance_to_the_next_conduction_band_of_its_spin_eV": 0.0, "distance_to_the_conduction_bottom_of_the_other_spin_eV": 0.02, "hole_mass_mₑ": 3.9, "hole_masses_by_direction_mₑ": {"in the ab plane": 6.9, "along c": 2.1}, "hole_density_of_states_mass_mₑ": 5.5, "effective_density_of_valence_states_at_300_K_per_cm3": 3.2e+20, "valence_top_at": "near k = (0, 0, 0.62)", "distance_to_the_next_valence_band_of_its_spin_eV": 0.16, "distance_to_the_valence_top_of_the_other_spin_eV": 0.5}, "structure": {"cell": {"a": 5.076, "c": 13.759}, "sites": [["Mn", "3a", 0, 0, 0], ["Cr", "3a", 0, 0, 0.2106], ["Cr", "3a", 0, 0, 0.7111], ["Ti", "3a", 0, 0, 0.5091], ["O", "9b", -0.0028, 0.3162, 0.1197], ["O", "9b", 0.0574, 0.6954, 0.2798]], "relaxed_in": "r²SCAN+U (U = 1.7 eV on Mn, 1 eV on Cr and 1.4 eV on Ti)", "starting_structure": "a calculated one from the Alexandria database"}, "ground_state": {"method": "r²SCAN+U", "program": "dft", "energy_above_hull_meV_per_atom": 48, "magnetic_order": "ferrimagnetic"}, "notes_on_the_results": {"notes": ["HSE06 puts the conduction bottom at zone-boundary point k = (0, 0.5, 1), so the electrons' masses may differ from these."], "on_the_method": {"known_error": "We have no test on magnets or on bands as narrow as its electrons' and holes', whose masses depend strongly on the functional and the U, and whose real carriers often hop as small polarons."}}, "run_times": {"this_property": ["r²SCAN+U single point with band energies, 6 runs (10 atoms, 432 k-points, spin-polarised): from 13 s (bands at 90 k-points) to 31 s (bands at 320 k-points) on 16 vCPUs (AMD EPYC), summing to 2.2 min.", "BoltzTraP2, band interpolation and Boltzmann transport (10 atoms, 8 bands, 543 irreducible k-points): 18 s on 4 vCPUs (AMD EPYC).", "Together these used 36 vCPU-minutes."]}}